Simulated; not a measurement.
{"material": "amorphous Ge₁₈Se₄₈Te₃₄", "nominal_atomic_percent": {"Ge": 18.0, "Se": 48.0, "Te": 34.0}, "how_its_cells_were_made": "A learned potential (a NEP) cooled 6 melts of about 100 atoms (starting temperature 1200 K) at 0.7 K/ps, under 0.3 GPa, and another, PET-MAD, annealed them. VASP, in r²SCAN+rVV10 without spin, then relaxed each glass's atoms and volume at 0 K. The melts were cooled under a load, which was chosen to bring six trial glasses near their measured densities. So fast a quench leaves more disorder than a real glass has, and the composition may really crystallise or unmix.", "cell": "Number 4 of 6. One cell's values scatter about the glass's.", "atoms_in_the_cell": {"Ge": 18, "Se": 48, "Te": 34}, "structure": {"method": "A learned potential's quench, last relaxed in r²SCAN+rVV10 by our DFT code.", "cubic_cell_side_angstrom": 15.008, "positions_angstrom": {"Ge": [[0.24, 12.89, 1.69], [9.88, 12.34, 13.58], [13.17, 3.12, 2.52], [7.79, 3.21, 9.06], [13.61, 1.26, 9.76], [8.24, 10.46, 1.39], [4.74, 1.18, 3.72], [11.17, 3.03, 9.77], [9.99, 5.18, 2.6], [8.93, 10.23, 5.96], [4.81, 4.52, 10.62], [4.52, 2.14, 8.01], [0.61, 4.87, 2.4], [14.93, 11.32, 7.22], [0.12, 14.18, 8.36], [3.74, 6.59, 13.31], [2.36, 9.43, 4.86], [5.56, 9.17, 6.4]], "Se": [[14.18, 9.82, 8.91], [6.42, 5.13, 8.92], [6.48, 1.27, 9.12], [9.16, 3.35, 11.04], [3.36, 8.74, 14.15], [3.4, 9.92, 7.01], [8.33, 5.48, 4.27], [14.54, 7.93, 13.23], [12.63, 0.95, 1.73], [11.41, 0.82, 8.95], [7.79, 8.47, 2.5], [1.83, 12.61, 7.88], [0.12, 3.06, 3.88], [0.53, 0.9, 14.26], [0.16, 1.51, 7.94], [5.86, 3.71, 12.55], [13.96, 4.52, 0.74], [10.61, 10.06, 4.26], [0.86, 11.3, 11.18], [2.19, 4.93, 14.03], [6.27, 10.55, 0.02], [0.06, 10.12, 5.18], [13.4, 13.16, 7.06], [5.39, 7.32, 4.94], [2.48, 9.68, 10.71], [11.37, 3.76, 3.92], [10.1, 12.01, 7.06], [3.15, 3.11, 9.7], [14.69, 13.74, 14.5], [13.22, 11.84, 2.43], [11.26, 7.07, 2.0], [3.65, 6.58, 10.93], [6.71, 8.77, 8.47], [0.71, 14.53, 3.34], [8.86, 4.44, 0.62], [8.77, 12.46, 2.57], [10.77, 4.31, 14.06], [10.91, 4.52, 7.92], [13.15, 3.16, 11.1], [11.3, 14.12, 14.28], [14.6, 14.33, 10.7], [6.75, 10.95, 5.36], [14.96, 6.68, 3.81], [3.68, 0.03, 1.89], [3.44, 0.26, 7.2], [3.49, 2.99, 4.66], [5.07, 3.71, 6.26], [9.16, 3.1, 7.14]], "Te": [[0.82, 8.53, 2.16], [13.25, 14.81, 3.93], [10.96, 12.45, 11.17], [6.55, 4.58, 2.69], [10.3, 10.08, 14.79], [11.09, 6.53, 12.89], [4.49, 1.54, 14.93], [8.3, 9.39, 11.55], [8.37, 13.74, 7.66], [9.67, 0.97, 14.94], [11.62, 7.74, 4.46], [8.1, 0.59, 12.74], [7.64, 12.88, 10.2], [5.46, 8.29, 1.06], [8.8, 6.65, 11.24], [2.22, 11.27, 1.11], [6.4, 13.56, 2.53], [0.02, 6.83, 11.06], [7.0, 1.78, 2.6], [8.83, 7.98, 7.32], [2.84, 6.8, 4.85], [5.13, 11.99, 9.49], [14.74, 10.59, 13.41], [3.02, 5.15, 1.45], [7.34, 13.08, 13.64], [10.75, 9.84, 10.4], [13.41, 9.58, 1.24], [12.58, 6.69, 9.69], [6.11, 5.99, 14.15], [2.77, 0.46, 13.13], [3.66, 11.23, 3.43], [4.58, 10.53, 11.86], [13.57, 7.85, 7.35], [5.21, 14.28, 5.39]]}}, "density": {"method": "The volume that VASP's r²SCAN+rVV10 gave after the learned potential's quench.", "known_error": "It was about 4% under the measured density in 32 chalcogenide glasses and films.", "g_per_cm3": 4.64}, "thermal_conductivity": {"method": "Calculated by the harmonic theory of Allen and Feldman, in r²SCAN+rVV10 without spin, by our plane-wave PAW DFT code. That relaxed the cell's atoms again at its volume, to 0.003 eV/Å, and found its force constants by perturbation theory, at 300 eV and Γ. They were interpolated to 4×4×4 wavevectors. The long-ranged forces of the Born charges are left out in this cell, where the filled and empty levels at that k-point, which may be a defect's, lie within 0.5 eV, and the levels there are smeared by 0.05 eV. A mode's diffusivity sums its couplings to the others by the heat flux, and we gave that sum's delta function a Gaussian's standard deviation of 0.32 meV, which is four spacings of the lower half of the modes. The modes have Bose–Einstein statistics, and the structure is frozen at every temperature. Anharmonicity, the long free paths of sound waves, any electrons' heat and a film's interfaces are left out.", "known_error": "It usually reads low, and it failed its check on changes. For about 35 chalcogenide glasses and films at room temperature, it gave a median of about 0.75 of the measured value, and 0.6 to 1.15 for eight in ten. Most bulk selenides read about 0.7, as did Ge₂Sb₂Te₅, the best-measured film, while one laboratory's films and two Te-rich glasses mostly read high. It followed the changes among bulk Ge–Ga–Se glasses, but among like tellurides it did worse than assuming none. Other temperatures are unchecked, and many such glasses soften or crystallise below 600 K.", "at_300_k_w_per_m_k": 0.113, "along_x_y_and_z_at_300_k_w_per_m_k": [0.114, 0.126, 0.1], "by_temperature_w_per_m_k": {"100 K": 0.107, "150 K": 0.11, "200 K": 0.112, "250 K": 0.113, "300 K": 0.113, "400 K": 0.114, "500 K": 0.114, "600 K": 0.114}}, "run_times": ["r²SCAN+rVV10 relaxation, perturbation theory and Allen–Feldman sums in our DFT code (100 atoms): 2,949 s on 16 vCPUs (AMD EPYC)."]}